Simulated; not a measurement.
{"formula": "Ga2O3", "space_group": "Pbcn", "property": "point defect", "of": {"defect": "Sn on Ga's site"}, "method": {"name": "HSE06 supercell at one k-point, with the atoms held where r²SCAN left them after a search in PBEsol, and corrected for its size", "program": "VASP 6.6.1, with our DFT code for the band gap and the permittivities, and pydefect 0.10.1 for the correction"}, "notes": ["Charges from +1 to −1 were calculated, in a supercell of 80 atoms whose images lie 10.0 Å apart. There, at one mean-value k-point, away from Γ, VASP relaxed eleven defect structures with PBEsol, and then, with r²SCAN, the best at each charge that the defect held. A relaxation stops, often at its first step in the second functional, once it is predicted to gain under 4 meV more in the first or 8 meV in the second, and that gain is counted. One that runs out of steps may have up to 50 meV left. The size correction (after Kumagai and Oba) uses a static permittivity of 13.2 to 19.3 by axis.", "Only the nearest neighbours are listed, so longer bonds may be left out.", "The remaining notes are on the crystal's structure and ground state.", "The gap in r²SCAN is typically 20 to 30% too narrow, by our tests."], "caution": "Some of these results are doubtful; see the notes after them.", "structure": {"cell": {"a": 7.351, "b": 4.996, "c": 5.11}, "sites": [["Ga", "8d", 0.1138, 0.2473, 0.0286], ["O", "4c", 0, 0.9525, 0.25], ["O", "8d", 0.1538, 0.3925, 0.3971]], "relaxed_in": "r²SCAN", "starting_structure": "a calculated one from the Materials Cloud three-dimensional crystals database, as copied in the data set Massive Atomic Diversity"}, "values": {"host_band_gap_eV": 4.3, "stable_charges": [1, 0], "transition_levels": [{"charges": "+1/0", "above_valence_band_eV": 4.28, "below_conduction_band_eV": 0.01, "kind": "shallow donor"}]}, "measured": ["Measured on Ga2O3 (β, C2/m): defect level below the conduction band 10 meV (for Sn, donor, activation energy).", "Measured on Ga2O3 (β, C2/m): defect level below the conduction band 10 meV, or 0.01 eV (for Sn, donor, activation energy)."], "ground_state": {"method": "r²SCAN", "program": "our DFT code", "energy_above_hull_meV_per_atom": 77, "magnetic_order": "none"}, "notes_on_the_results": {"notes": ["VASP then ran HSE06 on two of the defect's structures and on the perfect cell, with the atoms held. Those are the states that were stable in r²SCAN or might become so, and the hybrid hasn't tested any other charge. The valence-band top is the perfect cell's highest level, moved by r²SCAN's step from its k-point to the true top, and the gap of 4.3 eV is HSE06's by our DFT code.", "As the Fermi level rises through the gap, the defect's charge goes from +1 to 0. (+1/0) is shallow: no deeper state of its electron was found, and a hydrogen-like model with a calculated band mass of 0.24 free-electron masses binds it by roughly 0.013 eV. No negative state was found to be stable in the gap.", "Counting from the valence-band top, the study from r²SCAN's energies, in the same gap, has (+1/0) shallow, about 0.013 eV from the conduction-band bottom by a hydrogen-like model.", "At a charge of +1, it has 6 O at 2.02 to 2.15 Å, where Ga had 6 O at 1.93 to 2.13 Å.", "In HSE06 some of the charge is in a band at a charge of 0, so that state is left out.", "At a charge of −1 the extra electrons spread widely from each of the search's usual starting structures that settled in PBEsol, whose conduction band lies too low. So four distorted starting structures were relaxed again at a k-point where that band lies 1.06 eV higher. The lowest structure that kept those electrons localised was relaxed in r²SCAN at the usual k-point, and kept them there too.", "These further numbers aren't settled. A state at a charge of 0 isn't counted, since some of the charge is in a band. If it is counted, then by HSE06's own states, at +1 and 0, (+1/0) lies 0.71 eV inside the conduction band. The energy of so spread an electron depends on the cell. At its one k-point, the perfect crystal's lowest empty level lies 1.10 eV above the conduction-band bottom, and the electron gains up to 0.17 eV by exchange with itself.", "A shallow level's depth isn't the hybrid's own, since the model takes its mass and permittivity from the study in r²SCAN. HSE06 often makes so wide a gap too narrow, by a few tenths of an eV or, in the widest, by over 2 eV, so levels may lie further from one edge or both than is given, and one just inside the true gap may be missed.", "The remaining notes are on the crystal's structure and ground state.", "The crystal lies 77 meV per atom above another structure of this formula, a measured one (COD 2004987) in space group C2/m."], "on_the_method": {"known_error": "Twenty donors' levels were 0.13 eV from measured ones on average, but the eight deeper than 0.1 eV were 0.3 off and the worst 1.2."}}, "run_times": {"this_property": ["Our DFT code, r²SCAN single point (20 atoms, 75 k-points): 8 s on 4 vCPUs (AMD EPYC).", "Our DFT code, HSE06 single point with band energies (20 atoms, 36 k-points, bands at 4 k-points): 67 s on 16 vCPUs (AMD EPYC).", "Our DFT code, r²SCAN single point with band energies (20 atoms, 96 k-points, bands at 4 k-points): 11 s on 4 vCPUs (AMD EPYC).", "Our DFT code, r²SCAN DFPT Γ-point phonons, permittivity and Born charges with their ground state (20 atoms, 75 k-points, further k-points of its own for the field's response): 37 s on 16 vCPUs (AMD EPYC).", "pydefect, finite-size charge corrections, 15 runs: 2 to 3 s each on 4 vCPUs (AMD EPYC), summing to 33 s.", "Its runs, timed or not, include those on the perfect crystal, and the semilocal search for the defect's structures."]}}